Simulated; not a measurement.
{"formula": "RbAgHfF6", "space_group": "P-31c", "property": "orbital make-up of the electronic states", "method": {"name": "r²SCAN, with Löwdin's projections of the states", "program": "our DFT code", "known_error": "In our tests on 61 crystals, our DFT code and VASP agreed within 0.05 eV on a centre and 1 point on a share nine times in ten, but another choice of orbitals often changes a share by 10 to 60% of itself, and typically moves a centre by 0.1 eV, or by 0.3 for an early metal's d and 0.7 for a metal's p."}, "notes": ["Our DFT code projects the states on free atoms' orbitals, made orthogonal by Löwdin's method, and our own script averages over energy, so counts and shares are approximate.", "A shell's centre is the mean energy of the middle 80% of its filled states, over all its element's atoms, and its marks are the means around their 10% and 90% points. Its count includes its share of the bonds, so a formally empty shell has one too.", "What a shell has below the lowest energy that is counted, as in the 2s bands of N, O and F, is left out, so its count can be short.", "Energies are from the valence-band top, and states are counted down to −12 eV, or −17 for Rb 4p. A shell may have gaps between its marks, so its centre is a mean and needn't be a level. Weight in a distant band can pull a mark far out, and the centre too.", "The shares of the highest filled and the lowest empty state are means over any states that are degenerate with them. Those within 0.3 eV can differ, since a flatter band nearby can outweigh that state.", "These states are calculated without spin–orbit coupling, which would split Hf 5d and Rb 4p.", "The remaining notes are on the crystal's structure and ground state.", "r²SCAN puts Cu's and Ag's filled d levels too high, so such a compound's gap is typically 1 to 2 eV too narrow, and can close.", "With spin–orbit coupling a gap in r²SCAN is usually too narrow, so it needn't be nearer the real one than the gap without."], "caution": "Some of these results are doubtful; see the notes after them.", "structure": {"cell": {"a": 6.095, "c": 11.169}, "sites": [["Rb", "2b", 0, 0, 0], ["Ag", "2c", "1/3", "2/3", 0.25], ["Hf", "2d", "2/3", "1/3", 0.25], ["F", "12i", 0.0558, 0.4014, 0.6484]], "relaxed_in": "r²SCAN", "starting_structure": "a calculated one from the Alexandria database"}, "values": {"filled_shells": {"Rb 4p": {"electrons_per_atom": 6.0, "centre_eV": -8.52, "lower_mark_eV": -8.5, "upper_mark_eV": -8.4}, "Ag 4d": {"electrons_per_atom": 10.0, "centre_eV": -0.46, "lower_mark_eV": -2.0, "upper_mark_eV": 0.0}, "Hf 5d": {"electrons_per_atom": 1.4, "centre_eV": -4.61, "lower_mark_eV": -4.9, "upper_mark_eV": -4.1}, "F 2p": {"electrons_per_atom": 5.6, "centre_eV": -3.61, "lower_mark_eV": -4.8, "upper_mark_eV": -2.8}}, "shares_within_0.3_eV_of_the_valence_band_top_percent": {"Ag 4d": 83, "F 2p": 15, "the rest": 1}, "shares_within_0.3_eV_of_the_conduction_band_bottom_percent": {"F 2p": 3, "Hf 5d": 1, "the rest": 96}, "shares_of_the_highest_filled_state_percent": {"Ag 4d": 82, "F 2p": 16, "the rest": 1}, "shares_of_the_lowest_empty_state_percent": {"F 2p": 2, "Hf 5d": 1, "the rest": 97}}, "ground_state": {"method": "r²SCAN", "program": "our DFT code", "energy_above_hull_meV_per_atom": 46, "magnetic_order": "none"}, "notes_on_the_results": {"notes": ["The highest energy at which Rb 4p holds most of the states is −8.45 eV, and the next band begins 3.50 eV above that.", "The rest of the states lies in shells that aren't named, such as most elements' outer s, or in no orbital, as between the atoms. At the conduction-band bottom it is so large that the named shells are a poor description. Most metals' empty p shells aren't projected on, so their neighbours' counts and shares take in part of that weight."]}, "run_times": {"this_property": ["Our DFT code, r²SCAN single point with density of states (18 atoms, 75 k-points, 605-point k-mesh for the density of states): 28 s on 16 vCPUs (Intel Xeon)."]}}